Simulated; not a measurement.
{"film": "amorphous In–Ga–Zn oxide (In:Ga:Zn = 2:1:1)", "defect": "two H in an oxygen vacancy", "method": "Plane-wave PAW DFT in VASP 6.6.1, with the potentials In_d, Ga_d_GW, Zn, O and H, at 450 eV, in a periodic amorphous cell of about 72 metal atoms, made self-consistent at the one k-point (¼, ¼, ¼). Each run begins with a rough one in PBEsol, which in a charged cell gives a BRMIX warning, as it starts from neutral atoms. Every run is a single point at a structure that r²SCAN relaxed in our DFT code, in a cell that a learned potential had quenched. A defect's structure is a minimum from a search about one site. It needn't be the lowest there, nor its charge the stable one. The cell has one defect for about 100 O, and a uniform background cancels any charge. Its O are matched to the perfect film's by the least movement, which also names any vacant site, and a distance from the defect is from the nearest of that site and its H. r²SCAN and LAK are meta-GGAs, and HSE06 is a screened hybrid. A quadrupole coupling, as NMR sees it, is C_Q = eQV_zz/h, where V_zz is the largest principal value in size of the electric field gradient at the nucleus, with the atoms at rest and no spin. η is that tensor's asymmetry, from 0 to 1, and near 1 the sign of C_Q means little. Q is 2.85783 for ²H, −25.58 for ¹⁷O, 772 for ¹¹⁵In, 107 for ⁷¹Ga and 122 for ⁶⁷Zn, in mb (Pyykkö, Mol. Phys. 116, 1328, 2018), the last good to 8%. The cores are frozen, so their polarisation is left out. The atoms described are any H, any hydroxyl's O, the nearest metal to any H on metal and, where electrons are trapped, the nearby metal or pair of metals whose spheres gain most s electrons in r²SCAN. Beside an H, those must also match the metals that hold the electrons in our DFT code. If that leaves no O or no metal, the most changed one is added, which is that within 4 Å whose 1s level the defect moves most, up or down. In, Ga and Zn count as bonded to O within 2.65, 2.35 and 2.5 Å, and to H within 2.45, 2.2 and 2.25, and H to O within 1.3.", "film's_making": "The film is modelled by 8 cubic, periodic and stoichiometric cells of 171 atoms, with no surface and no hydrogen of their own. A learned potential cooled each from a melt, at 10 K/ps from 1,900 to 700 K, at no pressure. r²SCAN relaxed the cells to zero pressure, though a cube keeps a shear stress of about 1 GPa, and aged them: it put a vacancy (neutral, and +2) or a proton at each O, or a hydride beside each metal atom, relaxed, undid that and relaxed again, and kept any form that was over 0.04 eV lower with no O–O or metal–metal bond. A wider search can still find lower ones. A sputtered or ALD film isn't made so, and its structure may differ.", "known_errors": "Against PySCF's r²SCAN with all electrons in 11 small molecules, the gradients at In, Ga and Zn were on average 10 to 12% too small with the usual potentials, and 2 to 4% with semicore ones, which free the next s and p shells. With either they were about 4% too small at O, and 3% too large at H. In four cells of amorphous InGaZnO₄, semicore potentials raised In's by 10%, Ga's by 9% and Zn's by 4%. No value here is corrected for that. In five defects' cells with the usual potentials, a cutoff of 600 eV or four k-points moved an element's in r²SCAN by under 1% on average. No larger cell was tried, and no second code has repeated a film.", "lab_check": "Against seven measured couplings of Zn, Ga and O in crystalline oxides and hydroxides, r²SCAN's median miss was 20%, which misses our bar of 15%, LAK's 20% and HSE06's 18%. r²SCAN's were 20 to 26% too small at three Ga, 43% at the one Zn, and up to 17% too large at three O. With semicore potentials, which we tried afterwards, its median miss was 18%. We found none at In or H, or in a film.", "series": "Quadrupole couplings: pairs of H in oxygen vacancies in amorphous In–Ga–Zn oxide (In:Ga:Zn = 2:1:1)", "cell": {"name": "cell 4, site 132", "atoms_with_no_defect": "In36 Ga18 Zn18 O99", "side_Å": 13.0, "film's_density_g/cm³": 6.1}, "charge": "+2", "hydrogen_is": "one H on metal and a hydroxyl", "metals_about_the_vacant_site_in_the_perfect_film": "InGaZn2", "atoms_within_4_Å_of_the_defect_or_described_below,_by_their_numbers_in_this_cell,_xyz_in_Å": "the vacant site: -0.34 -0.39 -0.47; H 170: 0.00 0.00 0.00; H 171: 1.41 -2.79 -1.49; O 116: 1.23 -2.15 -2.24; O 119: 2.40 -3.64 -0.43; Zn 57: -0.85 0.89 1.19; In 10: 1.28 -0.25 -1.24; Zn 67: -1.69 0.53 -1.64; O 93: -1.78 -1.43 -1.88; Ga 52: 1.93 -3.02 -3.75; O 163: 0.12 -2.39 0.67; Ga 38: -1.36 -2.56 -0.42; Ga 37: 3.84 -2.71 -1.21; O 165: -0.03 0.65 -2.73; O 120: -2.44 0.97 0.07; O 157: 3.02 -1.10 -0.29; O 168: -1.00 -3.92 -1.88; O 112: 3.57 -3.51 -2.98; O 78: 0.46 2.10 1.89; O 134: 2.15 1.65 -1.24; In 2: 2.18 -2.33 1.36; Ga 51: 2.14 -5.47 -0.33; O 135: -2.85 -1.92 0.54; O 143: -1.50 -0.11 2.82; Zn 70: 0.13 -5.46 -2.85; Ga 44: -1.34 -2.64 -3.24; O 91: 0.66 -4.28 -4.30; O 132: 1.83 -0.68 2.64; O 149: 1.89 -6.08 -2.10; Zn 59: 0.76 2.35 -2.51; Zn 66: 1.95 1.22 2.84; O 136: 0.72 -5.60 0.80; In 25: 1.99 3.09 0.46; O 108: -0.46 -1.65 -4.53; O 137: -2.78 0.89 -3.18; Ga 43: -2.65 -1.67 2.37; In 30: -4.18 -0.29 0.09; In 26: 0.17 -1.28 3.67; O 169: 3.25 1.65 1.38; Zn 58: 3.38 -5.60 -3.35; O 125: -1.72 3.41 1.08", "nuclei": [{"nucleus": "²H of atom 170", "is": "an H on metal", "neighbours_(and_how_many_O_each_metal_has)": "Zn at 1.72 Å (3 O), In at 1.80 Å (4 O); nearest O at 2.48 and 2.63 Å", "C_Q_MHz": {"r²SCAN": 0.084, "LAK": 0.086, "HSE06": 0.087}, "η": {"r²SCAN": 0.07, "LAK": 0.07, "HSE06": 0.07}}, {"nucleus": "²H of atom 171", "is": "a hydroxyl's H", "neighbours_(and_how_many_O_each_metal_has)": "nearest O at 1.007 and 1.68 Å; its O has Ga at 1.87 Å (4 O), In at 2.15 Å (4 O)", "C_Q_MHz": {"r²SCAN": 0.177, "LAK": 0.174, "HSE06": 0.177}, "η": {"r²SCAN": 0.12, "LAK": 0.13, "HSE06": 0.13}}, {"nucleus": "¹⁷O of atom 116", "is": "a hydroxyl's O", "neighbours_(and_how_many_O_each_metal_has)": "Ga at 1.87 Å (4 O), In at 2.15 Å (4 O); H at 1.007 Å", "from_the_defect_Å": 1.01, "in_the_perfect_film": "Ga at 1.80 Å (4 O), Ga at 1.99 Å (6 O), In at 2.02 Å (5 O)", "moved_from_there_Å": 1.19, "in_the_perfect_film_in_r²SCAN": {"C_Q_MHz": 4.64, "η": 0.8}, "C_Q_MHz": {"r²SCAN": 6.21, "LAK": 6.15, "HSE06": 6.32}, "η": {"r²SCAN": 0.36, "LAK": 0.47, "HSE06": 0.33}}, {"nucleus": "⁶⁷Zn of atom 57", "is": "the nearest metal to an H on metal", "neighbours": "O at 1.91, 1.95 and 2.02 Å; H at 1.72 Å; nearest metal Zn at 2.98 Å", "from_the_defect_Å": 1.72, "in_the_perfect_film": "O at 1.95, 2.00, 2.03 and 2.03 Å; nearest metal Zn at 2.90 Å", "moved_from_there_Å": 0.24, "in_the_perfect_film_in_r²SCAN": {"C_Q_MHz": -19.2, "η": 0.71}, "C_Q_MHz": {"r²SCAN": -26.6, "LAK": -26.8, "HSE06": -27.6}, "η": {"r²SCAN": 0.75, "LAK": 0.74, "HSE06": 0.72}}], "other_atoms_within_4_Å": {"columns": "the atom (and its neighbours), its distance from the defect in Å, C_Q in MHz in the perfect film in r²SCAN, the same here in r²SCAN, LAK and HSE06, and η here in r²SCAN", "rows": ["O 119 (InGa2) 1.68 4.61 -3.63 -3.44 -3.77 0.71", "In 10 (4 O and 1 H, was 5 O) 1.80 186 106 103 112 0.64", "Zn 67 (4 O, was 5 O) 2.01 21.5 -16.6 -17.0 -17.6 0.89", "O 93 (Ga2Zn, was InGaZn) 2.27 3.64 3.92 3.66 4.07 0.27", "Ga 52 (4 O) 2.33 -19.1 20.5 20.5 21.2 0.46", "O 163 (In2Ga) 2.35 3.66 -5.22 -5.01 -5.39 0.81", "Ga 38 (5 O, was 4 O) 2.41 9.6 17.6 17.6 18.0 0.62", "Ga 37 (5 O, was 6 O) 2.45 -15.9 16.4 16.5 16.7 0.66", "O 165 (In2Zn2) 2.51 -1.99 -2.42 -2.22 -2.65 0.03", "O 120 (In2Zn2) 2.56 3.03 3.24 3.08 3.33 0.38", "O 157 (In3Ga) 2.62 2.87 1.97 1.82 2.08 0.55", "O 168 (Ga3Zn, was Ga2Zn) 2.69 4.68 3.88 3.66 4.04 0.70", "O 112 (Ga2Zn2) 2.72 -2.77 3.99 3.83 4.11 0.58", "O 78 (In2Zn2) 2.86 2.37 2.53 2.45 2.64 0.77", "O 134 (In3Zn) 2.98 -2.55 -2.15 -2.09 -2.28 0.17", "In 2 (6 O) 2.99 156 144 143 154 0.74", "Ga 51 (4 O) 3.01 8.5 -8.9 -8.9 -9.3 0.95", "O 135 (In2Ga2, was InGa2) 3.10 3.95 2.82 2.70 2.90 0.29", "O 143 (In2GaZn) 3.20 -1.19 -1.26 -1.17 1.37 0.95", "Zn 70 (5 O, was 4 O) 3.25 31.4 -27.1 -27.5 -27.9 0.95", "Ga 44 (4 O) 3.26 13.4 -16.8 -17.0 -17.5 0.98", "O 91 (In2GaZn) 3.27 3.88 -3.16 -3.10 -3.27 0.87", "O 132 (In2Zn) 3.28 4.03 4.98 4.54 5.26 0.26", "O 149 (GaZn3) 3.37 -2.99 -2.34 -2.26 -2.43 0.37", "Zn 59 (4 O) 3.52 -23.8 24.2 24.4 24.6 0.79", "Zn 66 (4 O) 3.66 16.1 15.0 15.4 15.5 0.94", "O 136 (InGaZn) 3.68 -4.50 -4.12 -3.90 -4.33 0.77", "In 25 (6 O) 3.70 -277 -350 -348 -369 0.65", "O 108 (In2Ga) 3.75 5.15 5.77 5.40 6.03 0.53", "O 137 (In3Zn) 3.87 -2.61 -3.28 -3.23 -3.41 0.54", "Ga 43 (5 O) 3.88 15.0 15.0 15.0 15.3 0.48", "In 30 (5 O) 3.88 270 -239 -236 -254 0.70", "In 26 (5 O) 3.89 -285 306 303 326 0.81", "O 169 (In2GaZn) 3.89 0.44 0.63 0.60 0.67 0.12", "Zn 58 (4 O) 3.90 -19.2 -21.3 -21.6 -22.1 0.95", "O 125 (In3) 3.97 4.25 5.19 4.84 5.45 0.44"]}, "run_times": ["r²SCAN ground state, with core levels and field gradients, in VASP, 2 runs (171 to 172 atoms): 772 to 915 s each on 16 vCPUs (AMD EPYC).", "LAK ground state, with core levels and field gradients, in VASP (172 atoms): 1,029 s on 16 vCPUs (AMD EPYC).", "HSE06 ground state, with core levels and field gradients, in VASP (172 atoms): 3,399 s on 16 vCPUs (AMD EPYC)."]}